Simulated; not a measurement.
{"reaction": "[VF4]2 → 2 VF4", "what": "Splitting the dimer of vanadium tetrafluoride, in the gas", "about": "Each species is calculated as one uncharged molecule in vacuum, in its lowest form found, whatever its form in a real solid, liquid or vapour. Molecules are chosen to fill series, and some have never been made.", "series": ["Splitting the dimer of MF4, in the gas", "Splitting the dimer of VZ4, in the gas"], "method": {"program": "The DFT code, in Gaussian basis sets, with all electrons and scalar relativity (X2C).", "structures": "Shapes, conformers and spins were searched with the learned potential OrbMol-v2. The lowest few of each spin were then relaxed in PBE0-D3(BJ), which also gave the harmonic vibrations. That used x2c-TZVPPall on C and H, and the energies' basis on other atoms.", "energies": "Single points on those structures, each with a search for lower electronic states, in x2c-TZVPPall (quadruple zeta from K on) with added diffuse functions, and with no counterpoise correction. Open shells are unrestricted, and so is a singlet where that lowers it. Each species has the spin that is lowest in ωB97M-V, which is the main method. ωB97M(2) is a double hybrid. Its second-order term can fail badly for a partly filled d shell, above all in the first row.", "CCSD(T)": "On restricted Hartree–Fock orbitals, in x2c-TZVPPall, plus MP2's change on going to x2c-QZVPPall with added diffuse functions. Hf to Hg instead have cc-pwCVTZ-PP and cc-pwCVQZ-PP, with core potentials. The valence is correlated, with any shells just under it, and the rest is frozen. It isn't extrapolated to a complete basis.", "thermal_terms": "An ideal gas at 1 bar, of rigid rotors with PBE0-D3(BJ)'s unscaled harmonic vibrations. The entropy of modes under about 100 cm⁻¹ is damped by Grimme's formula. Only one conformer counts, so entropies and free energies of floppy molecules are rough. All the methods share these terms, and the spin–orbit shift.", "charges_and_bond_orders": "Intrinsic charges and spin populations come from the DFT code's own form of intrinsic atomic orbitals, and bond orders are Wiberg–Mayer indices in similar orbitals.", "spin_orbit_coupling": "Only degenerate radicals' first-order lowering is counted, from their PBE0 orbitals, or for a free atom from the DFT code's built-in PBE atom."}, "check_against_measurements": "This reaction counts as unchecked, as the check had too few cases like it. On 20 measured enthalpies of splitting dimers (halides of Li, Na, K, Al, Ga, In, Sn and Fe, and Al2Me6), ωB97M-V is off by a mean of 5 kJ/mol (3.1%), and passes the marks that were set beforehand.", "check_of_the_search": "Of 139 random reactions that were searched again, with 2.5 times the effort and other random starts, 0 of 263 species and 2 of 32 saddles came out over 4 kJ/mol lower. The largest fall in a barrier was 41 kJ/mol (13%). The reaction enthalpies moved by a mean of 0.1 kJ/mol (0.04%). That leaves out 1 whose repeat hadn't ended.", "doubts": ["Some of these results are doubtful; see the notes after them."], "products_less_reactants": {"enthalpy_at_298_K_kJ_per_mol": {"ωB97M-V": 45.7, "PBE0-D3(BJ)": 35.5, "r²SCAN-D4": 52.1, "ωB97M(2)": 49.9, "CCSD(T)": 56.0}, "agreement": "The 5 values agree on its sign. They span 21 kJ/mol, or 45% of ωB97M-V's.", "its_parts_kJ_per_mol": {"ωB97M-V electronic energy": 51.1, "spin–orbit shift": 0.0, "PBE0-D3(BJ) zero-point energy": -7.1, "heating to 298 K": 1.7}, "PBE0-D3(BJ)_entropy_at_298_K_J_per_mol_K": 188, "ωB97M-V_Gibbs_energy_at_1_bar_kJ_per_mol": {"298 K": -10, "500 K": -49, "700 K": -85}, "D3(BJ)_dispersion's_part_of_PBE0's_value_kJ_per_mol": 9.5}, "ceilings_on_the_rate": {"method": "A rough ceiling, as no path was searched: the equilibrium constant, times the rate at which the two products would rejoin if every collision of hard spheres 5 Å across did so, and at most kT/h. A barrier to rejoining, a change of spin or the need to line up makes the real rate lower, perhaps by powers of ten. It's the forward rate alone, in the high-pressure limit, so a small molecule at a reactor's pressure can be far slower, and a surface far faster. The rates aren't checked against measurements, and an error of 10 kJ/mol changes one 8-fold at 300 °C. The methods share their entropies, whose error can be tenfold too, and isn't in the spread.", "200 °C": "In every method it's at the cap that kT/h sets, 10^13.0 per s, so the energies don't limit it.", "300 °C": "In every method it's at the cap that kT/h sets, 10^13.1 per s, so the energies don't limit it.", "400 °C": "In every method it's at the cap that kT/h sets, 10^13.1 per s, so the energies don't limit it."}, "species": [{"species": "[VF4]2", "name": "vanadium tetrafluoride dimer", "formula": "F8V2", "spin": "triplet", "⟨S²⟩_in_ωB97M-V": 2.007, "spins_tried": ["singlet", "triplet"], "electronic_energies_of_other_low_spins_over_this_one_kJ_per_mol": {"broken-symmetry singlet (a mixture of spins, with ⟨S²⟩ = 1.01 in ωB97M-V)": {"ωB97M-V": 0.1, "PBE0-D3(BJ)": 0.2, "r²SCAN-D4": 0.6, "ωB97M(2)": 0.1}}, "starts_relaxed": {"by the learned potential": 54, "by DFT, until clearly higher": 9}, "in_PBE0-D3(BJ)": {"bonds_to_the_centre": [{"ligand": "F", "count": 4, "distances_Å": {"V–F": 1.703}, "bond_order": 0.92, "relaxed_force_constant_N_per_m": 494, "ligand's_intrinsic_charge_e": -0.41}, {"ligand": "F", "count": 2, "distances_Å": {"V–F": 1.727}, "bond_order": 0.88, "relaxed_force_constant_N_per_m": 471, "ligand's_intrinsic_charge_e": -0.45}, {"ligand": "F", "count": 2, "binds": "bridging", "distances_Å": {"V–F": [1.821, 2.145]}, "sum_of_those_bonds'_orders": 0.77, "ligand's_intrinsic_charge_e": -0.52}], "angles_degrees": {"F–V–F": [74, 85, 98, 99, 113, 114, 126, 172]}, "distance_between_the_centres_Å": 3.181, "bond_order_between_the_centres": 0.0, "centre's_charge_e": {"intrinsic": 1.79, "Bader": 2.39}, "centre's_intrinsic_spin_population": 0.96, "dipole_moment_D": 0.03, "highest_filled_level_eV": -9.18, "orbital_gap_eV": 4.25, "zero_point_energy_kJ_per_mol": 54.4, "entropy_at_298_K_J_per_mol_K": 472, "strongest_harmonic_infrared_bands_[cm⁻¹,km/mol]": [[314, 121], [638, 281], [756, 247], [767, 392], [825, 565]], "atoms_Å": "V 0.000 0.000 0.000; F -0.808 1.089 -1.031; F 1.123 1.105 0.709; F -0.615 -0.683 1.434; F 1.198 -1.058 -0.874; V 0.049 -2.554 -1.896; F 0.887 -3.662 -0.910; F -1.075 -3.653 -2.613; F 0.631 -1.823 -3.320; F -1.146 -1.515 -0.996"}}, {"species": "VF4", "name": "vanadium tetrafluoride", "formula": "F4V", "spin": "doublet", "⟨S²⟩_in_ωB97M-V": 0.753, "starts_relaxed": {"by the learned potential": 16, "by DFT, until clearly higher": 5}, "in_PBE0-D3(BJ)": {"bonds_to_the_centre": [{"ligand": "F", "count": 4, "distances_Å": {"V–F": 1.717}, "bond_order": 0.88, "relaxed_force_constant_N_per_m": 491, "ligand's_intrinsic_charge_e": -0.45}], "angles_degrees": {"F–V–F": [106, 117]}, "centre's_charge_e": {"intrinsic": 1.8, "Bader": 2.37}, "centre's_intrinsic_spin_population": 0.94, "dipole_moment_D": 0.0, "highest_filled_level_eV": -8.68, "orbital_gap_eV": 4.17, "zero_point_energy_kJ_per_mol": 23.6, "entropy_at_298_K_J_per_mol_K": 330, "strongest_harmonic_infrared_bands_[cm⁻¹,km/mol]": [[174, 41], [217, 33], [746, 222], [822, 489]], "atoms_Å": "V 0.000 0.000 0.000; F 0.573 -1.396 -0.818; F 0.864 1.461 -0.256; F 0.146 -0.344 1.676; F -1.583 0.279 -0.602"}}], "notes_on_the_results": {"doubts": ["In ωB97M-V the broken-symmetry singlet (a mixture of spins, with ⟨S²⟩ = 1.01 in ωB97M-V) of [VF4]2 is only 0 kJ/mol higher, which is too little to be sure of its spin."], "remarks": ["The dimer is bridged by 2 F."]}, "run_times": ["search over shapes, conformers and spins, with the learned potential OrbMol-v2, 2 runs (5 to 10 atoms): 20 to 128 s each on 4 vCPUs (AMD EPYC).", "PBE0-D3(BJ) relaxations and vibrations, in the DFT code (10 atoms): 3,109 s on 16 vCPUs (AMD EPYC).", "single points in four functionals, with PBE0's charges and bond orders, in the DFT code, 2 runs (10 atoms): 335 to 520 s each on 8 vCPUs (AMD EPYC).", "PBE0-D3(BJ) relaxations and vibrations, in the DFT code (5 atoms): 624 s on 4 vCPUs (AMD EPYC).", "single points in four functionals, with PBE0's charges and bond orders, in the DFT code (5 atoms): 133 s on 4 vCPUs (AMD EPYC).", "CCSD(T) in a triple-zeta basis, and MP2 in a quadruple-zeta one, in the DFT code (10 atoms): 57 s on one H200.", "CCSD(T) in a triple-zeta basis, and MP2 in a quadruple-zeta one, in the DFT code (5 atoms): 217 s on 8 vCPUs (AMD EPYC)."]}